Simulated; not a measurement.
{"formula": "As2Te3", "space_group": "C2/m", "property": "point defect", "of": {"defect": "Se on As's site", "site": ["As", "4i", 0.1179, 0, 0.4386]}, "method": {"name": "HSE06 supercell at one k-point, with the atoms relaxed from where r²SCAN+rVV10 left them after a search in PBEsol, and corrected for its size, with r²SCAN+rVV10's changes of energy in a larger supercell of 100 atoms", "program": "VASP 6.6.1, with our DFT code for the band gap and the permittivities, and pydefect 0.10.1 for the correction", "known_error": "Twenty donors' levels were 0.13 eV from measured ones on average, but the eight deeper than 0.1 eV were 0.3 off and the worst 1.2; those tests had no larger supercell and no relaxation in the hybrid."}, "notes": ["Only the nearest neighbours are listed, so longer bonds may be left out. An element's sites are numbered in the order in which the structure lists them.", "The remaining notes are on the crystal's structure and ground state.", "Without spin–orbit coupling, a narrow gap in r²SCAN+rVV10 of a compound of Sb, Te, Hg or Tl can be too wide as well as too narrow.", "With spin–orbit coupling a gap in r²SCAN+rVV10 is usually too narrow, so it needn't be nearer the real one than the gap without."], "values": {"host_band_gap_eV": 0.74, "stable_charges": [1, -1], "transition_levels": [{"charges": "+1/-1", "above_valence_band_eV": 0.46, "below_conduction_band_eV": 0.28}]}, "structure": {"cell": {"a": 14.624, "b": 4.022, "c": 9.994, "beta": 94.77}, "sites": [["As", "4i", 0.1179, 0, 0.4386], ["As", "4i", 0.295, 0, 0.8586], ["Te", "4i", 0.1284, 0, 0.9681], ["Te", "4i", 0.2787, 0, 0.336], ["Te", "4i", 0.465, 0, 0.712]], "relaxed_in": "r²SCAN+rVV10", "starting_structure": "a measured one from the Crystallography Open Database"}, "ground_state": {"method": "r²SCAN+rVV10", "program": "our DFT code", "energy_above_hull_meV_per_atom": 0, "magnetic_order": "none"}, "notes_on_the_results": {"notes": ["Charges from +1 to −1 were calculated, in a supercell of 50 atoms whose images lie 10.0 Å apart. There, at one mean-value k-point, away from Γ, VASP relaxed 28 defect structures with PBEsol, and then, with r²SCAN+rVV10, the best at each charge that the defect held. A relaxation stops, often at its first step in the second functional, once it is predicted to gain under 4 meV more in the first or 8 meV in the second, and that gain is counted. One that runs out of steps may have up to 50 meV left. The size correction (after Kumagai and Oba) uses a static permittivity of 21 to 137 by axis. Each of two sites of As had its own search through the charges. The numbers here are for the site As1, on which the defect costs least in r²SCAN+rVV10, to within 0.05 eV, at a charge of −1.", "VASP then relaxed the perfect cell and two of the defect's structures in HSE06, on the same lattice but without dispersion forces. The perfect cell's atoms moved by up to 0.05 Å, which gained 0.10 eV, and the defect's structures were given the same moves beforehand. The valence-band top is the perfect cell's highest level, moved by r²SCAN's step from its k-point to the true top. The gap of 0.74 eV is HSE06's by our DFT code on r²SCAN's structure, less the 0.02 eV by which relaxing narrowed it at the cell's k-point. These values leave out spin–orbit coupling, which narrows the ground state's gap by 0.14 eV.", "With r²SCAN+rVV10, VASP also relaxed the states that are stable or nearly so in a larger supercell, of 100 atoms whose images lie 14.6 Å apart, and corrected them likewise. That changed their energies by +0.44 eV at +1 and +0.40 eV at −1. HSE06 wasn't run in that cell, and its energies at those charges are given the same changes.", "As the Fermi level rises through the gap, the defect's charge goes from +1 to −1. (+1/−1) lies 0.46 eV above the valence-band top and 0.28 eV below the conduction-band bottom. It takes more than one electron at once (negative U), and there the charge 0 lies 0.28 eV higher by a hydrogen-like estimate.", "Counting from the valence-band top, the study from r²SCAN+rVV10's energies, in HSE06's gap of 0.76 eV on r²SCAN's structure, has (+1/−1) at 0.46 eV.", "At a charge of +1, it has 3 Te at 2.47 to 2.86 Å, where As had 3 Te at 2.62 to 2.72 Å, and lies 0.6 Å off the site. At a charge of −1, it has 2 Te at 2.52 to 2.59 Å, where As had 3 Te at 2.62 to 2.72 Å, and lies 0.8 Å off the site.", "The defect's own relaxation in HSE06 gained 0.04 eV at +1 and 0.07 eV at −1.", "The levels on the other site are only for information, and are from r²SCAN+rVV10's energies in the first supercell, counted from HSE06's valence-band top. On As2 it costs 0.46 eV more in mid-gap, and has (+1/−1) at 0.40 eV."]}, "run_times": {"this_property": ["Our DFT code, r²SCAN single point, 2 runs (10 atoms): 6 s (40 k-points) and 16 s (120 k-points) on 4 vCPUs.", "Our DFT code, r²SCAN single point with band energies, 2 runs (10 atoms, 96 k-points): 3 s (bands at 26 k-points) and 3 s (bands at 141 k-points) on one H100 GPU.", "Our DFT code, r²SCAN single point with band energies, 2 runs (10 atoms, 96 k-points): 7 s (bands at 86 k-points) and 7 s (bands at 70 k-points) on 16 vCPUs (AMD EPYC).", "Our DFT code, r²SCAN single point with band energies (10 atoms, 81 k-points, bands at 4 k-points): 10 s on 4 vCPUs (Intel Xeon 6975P-C).", "Our DFT code, HSE06 single point with band energies (10 atoms, 60 k-points, bands at 12 k-points): 4.5 min on 16 vCPUs (AMD EPYC).", "Our DFT code, r²SCAN DFPT Γ-point phonons, permittivity and Born charges with their ground state (10 atoms, 120 k-points, 1,120-point k-mesh for the density and further k-points of its own for the field's response): 12 s on one H100 GPU.", "pydefect, finite-size charge corrections, 29 runs: 2 to 4 s each on 4 vCPUs, summing to 80 s.", "Its runs, timed or not, include those on the perfect crystal, and the semilocal search for the defect's structures."]}}